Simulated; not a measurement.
{"formula": "V3WFe2", "space_group": "P4/mmm", "property": "magnetocrystalline anisotropy and orbital moments", "method": {"name": "r²SCAN with spin–orbit coupling, in the projected form, by second variation, summed by tetrahedra", "program": "dft", "known_error": "On 20 ferromagnetic metals in our tests, given their measured structures and orders, it had the measured easy direction for 16 and the anisotropy constant within a factor of two for 10, but another order can reverse its sign. r²SCAN has no unique form for spins that can tilt. On 60 random magnets with small cells, in the DFT code but with smearing, older PAW data and coarser k-meshes, the spin–orbit part in its multicollinear form, which we trust less, differed from the projected form's by a median of 21%, and had the other sign for 6. In the projected form, second variation came within 10% of self-consistent runs for 56 of the 58 of those that had both."}, "notes": ["In the calculated order, spins are opposed in all of the Fe–V1 pairs at 2.57 Å and in all of the Fe–V2 pairs at 2.58 Å. An element's sites are numbered as they come in the structure. The real crystal's pattern can be another.", "With so heavy an element, second variation can be a third off a self-consistent result.", "The anisotropy is for 0 K, and includes the dipolar energy. We haven't tested the orbital moments against measurements.", "The remaining notes are on the crystal's structure and ground state.", "r²SCAN puts the magnetic metals Cr, Fe and Co too low in energy beside many of their compounds, so one that has been made can seem unstable, most of all where that element is among its competing phases.", "r²SCAN can give a metal moments that are too large, or that the real one lacks, and can choose the wrong order."], "caution": "Some of these results are doubtful; see the notes after them.", "values": {"anisotropy_constant_MJ_per_m3": -0.33, "anisotropy_energy_meV_per_magnetic_atom": -0.033, "easy_plane_at_right_angles_to": "c", "direction_is_clear_of_the_k_point_error": false, "spin_magnetisation_T": 0.23, "orbital_moments_μB": {"spins along c": {"V1": -0.032, "V2": -0.021, "W": -0.013, "Fe": 0.051}, "spins along a": {"V1": -0.04, "V2": -0.04, "W": -0.02, "Fe": 0.055}}}, "structure": {"cell": {"a": 3.005, "c": 8.868}, "sites": [["V", "1a", 0, 0, 0], ["V", "2g", 0, 0, 0.3278], ["W", "1d", 0.5, 0.5, 0.5], ["Fe", "2h", 0.5, 0.5, 0.163]], "relaxed_in": "r²SCAN", "starting_structure": "a calculated one from the Alexandria database"}, "ground_state": {"method": "r²SCAN", "program": "dft", "energy_above_hull_meV_per_atom": 62, "magnetic_order": "ferrimagnetic"}, "notes_on_the_results": {"notes": ["Spin–orbit coupling is added to the collinear state by second variation. In r²SCAN the spin moments within atomic spheres are V1 −1.49, V2 −0.74, W 0.29, Fe 2.50 μB. The magnetic atoms are taken to be those of V1, V2 and Fe.", "The spins come out lying in the plane at right angles to c. Along c they cost 0.0325 meV per magnetic atom more, so K = −0.325 MJ/m³, to within about 0.315 from the k-points and how they are summed. K is too near its error, so which direction is easier isn't settled.", "In meV per magnetic atom, the energy along a less that along c is made of −0.0297 from spin–orbit coupling in second variation with smearing, −0.0021 from removing the smearing and −0.0007 from the dipolar fields between the atoms (without a sample's shape). Half the change in each element's spin–orbit energy is V +0.0316, W −0.0569, Fe −0.0061. That splits what two elements cause together equally between them, and would add up to the first part if second order were exact.", "Orbital moments are means over a site's atoms, projected on orthogonalised (Löwdin) atomic orbitals, in second variation, and positive where parallel to the atom's spin.", "The anisotropy field 2|K|/M would be 3.58 T, but no field, magnetic hardness or energy product is given as a value, since K's sign isn't settled.", "The dipolar part is summed over the spin density of the run without spin–orbit coupling. It leaves out each atom's field on itself, taking an atom to be all the points that lie nearest to it. With touching spheres as the atoms, it would be −0.0003 meV per magnetic atom, in place of −0.0007.", "In its projected form, r²SCAN sees the spin density only along the direction that is being tested, so a tilt of the spins away from that direction has no exchange field.", "The finest k-mesh has 11,664 points. The directions' energies are summed on it by tetrahedra, which have no smearing but converge more slowly with the k-mesh. The density, the spin and orbital moments and the elements' shares have a Gaussian smearing of 0.1 eV. The PAW data and the cutoff, of 561 eV, are the defaults of the DFT code."]}, "run_times": {"this_property": ["r²SCAN single point (6 atoms, 432 k-points, spin-polarised): 19 s on 4 vCPUs (Intel Xeon).", "NumPy and SciPy, dipolar sum over the spin density: 4 s on 4 vCPUs (Intel Xeon).", "r²SCAN single point with force-theorem magnetic anisotropy, continued from the converged state, 2 runs (6 atoms, 432 k-points, spin-polarised): 2.2 min (3,456-point k-mesh for the non-self-consistent bands) and 3.7 min (11,664-point k-mesh for the non-self-consistent bands) on 4 vCPUs (Intel Xeon).", "Together these used 25 vCPU-minutes."]}}